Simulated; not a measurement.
{"formula": "NiSiF6", "space_group": "R-3", "property": "dielectric response", "method": {"name": "r²SCAN+U (U = 2.4 eV on Ni) finite displacements for the vibrations and the Born charges, by forces and Berry phases, and HSE06 perturbation theory for the electronic permittivity, at 0 K, in its magnetic order", "program": "dft", "known_error": "In our tests of this method on magnetic insulators in which HSE06 gave a value, most of them with a U, the electronic permittivity was typically 5% from the measured one (12 crystals, whose mean errors reached 10%), and the static one typically 7% (15, many measured at room temperature, whose mean errors reached 21%)."}, "notes": ["Perturbation theory here doesn't take r²SCAN with spin, so the electronic permittivity is HSE06's, on the same structure.", "The indices and the reflectance, at normal incidence, hold well below the gap and above the vibrations, and the polarisability is by Clausius and Mossotti's relation. A single permittivity is a mean over directions, and the single index and the reflectance follow from the mean electronic permittivity. The principal indices are listed lowest first, and the birefringence is their spread.", "Tensors have x along a and y in the plane of a and b, and a Born tensor is that of the atom at its site's listed position, with a row for each direction of the field.", "The listed frequencies are harmonic, at Γ and transverse, with each degenerate set given once. Stability away from Γ wasn't calculated.", "The remaining notes are on the crystal's structure and ground state.", "In our tests on five chlorides and bromides, the gap in r²SCAN with a U was up to 1.5 eV too narrow. We have tested no fluoride, whose gap may be several eV too narrow.", "r²SCAN+U can choose the wrong magnetic order, or give one to a crystal that really has none."], "caution": "The crystal's structure or ground state is in some doubt; see the notes after the results.", "structure": {"cell": {"a": 4.828, "c": 12.817}, "sites": [["Ni", "3a", 0, 0, 0], ["Si", "3b", 0, 0, 0.5], ["F", "18f", 0.0329, 0.397, 0.2428]], "relaxed_in": "r²SCAN+U (U = 2.4 eV on Ni)", "starting_structure": "a calculated one from the Alexandria database"}, "values": {"static_permittivity": 4.63, "electronic_permittivity": 2.1, "ionic_permittivity": 2.53, "refractive_index": 1.45, "principal_refractive_indices": [1.448, 1.448, 1.455], "birefringence": 0.007, "reflectance_below_the_gap": 0.034, "electronic_polarisability_Å3_per_formula_unit": 5.54, "static_permittivity_tensor": [[4.47, 0, 0], [0, 4.47, 0], [0, 0, 4.96]], "electronic_permittivity_tensor": [[2.1, 0, 0], [0, 2.1, 0], [0, 0, 2.12]], "born_charges_e": [{"site": "Ni", "mean": 2.21, "tensor": [[2.19, -0.1, 0], [0.1, 2.19, 0], [0, 0, 2.26]]}, {"site": "Si", "mean": 3.78, "tensor": [[3.74, 0.36, 0], [-0.36, 3.74, 0], [0, 0, 3.87]]}, {"site": "F", "mean": -1.0, "tensor": [[-1.08, -0.32, 0.4], [-0.23, -0.9, 0.28], [0.39, 0.3, -1.02]]}], "infrared_active_frequencies_cm-1": [227, 233, 287, 335, 484, 505, 701, 707], "permittivity_that_each_adds": [0.47, 0.53, 0.34, 0.17, 0.02, 0.16, 0.54, 0.3], "other_optical_frequencies_cm-1": [145, 216, 397, 414, 495, 711], "highest_polar_longitudinal_frequency_cm-1": 857}, "ground_state": {"method": "r²SCAN+U", "program": "dft", "energy_above_hull_meV_per_atom": 0, "magnetic_order": "ferromagnetic", "kind_of_order_is_decided_in_this_method": false}, "notes_on_the_results": {"notes": ["Of the 2.53 that the ions add to the mean permittivity, 0.54 comes from the vibration at 701 cm⁻¹ (kinetic energy 51% F and 49% Si), 0.53 from that at 233 cm⁻¹ (61% F and 37% Ni) and 0.47 from that at 227 cm⁻¹ (51% Ni and 49% F). The polar vibrations' mean frequency, weighted by what each adds and taken over inverse squares, is 306 cm⁻¹.", "The lowest optical vibration's kinetic energy is 100% F, and the highest one's 100% F.", "The structure's symmetry forbids piezoelectricity.", "For comparison, the crystal was relaxed again and calculated wholly in PBEsol, with a U of 6.2 eV on Ni. Its volume there is 2.4% larger. Its gap on the k-mesh is then 5.28 eV. That gives a mean electronic permittivity of 2.23 and a static one of 4.94, with the lowest vibration at 128 cm⁻¹. That relaxation, and any run in PBEsol with phonons or Berry phases, count in this record's times, but not in its values.", "The remaining notes are on the crystal's structure and ground state.", "The magnetic order is undecided, since the lowest states are too close to rank with confidence.", "The gap depends on the order: in r²SCAN+U and on the same k-points, another state, with opposed spins and no net moment, has a gap that is 0.18 eV wider."]}, "run_times": {"this_property": ["r²SCAN+U finite-difference Γ-point phonons with their ground state (8 atoms, 100 k-points, spin-polarised): 51 s on 16 vCPUs (Intel Xeon).", "r²SCAN+U single point with Berry-phase polarisation, 9 runs (8 atoms, 5×5×5 k-mesh, spin-polarised): 14 to 37 s each on 4 vCPUs (Intel Xeon), summing to 4.4 min.", "HSE06 single point (8 atoms, 3×3×3 k-mesh, spin-polarised): 5 s on 16 vCPUs (AMD EPYC).", "HSE06 DFPT permittivity and Born charges with their ground state (8 atoms, 3×3×3 k-mesh, further k-points of its own for the field's response, spin-polarised): 30 s on 16 vCPUs (AMD EPYC).", "PBEsol+U single point, 2 runs (8 atoms, spin-polarised): 6 s (100 k-points) and 8 s (432 k-points) on 4 vCPUs (AMD EPYC).", "PBEsol+U relaxation (8 atoms, 100 k-points, spin-polarised, 7 steps): 11 s on 4 vCPUs (AMD EPYC).", "PBEsol+U single point with band energies, 3 runs (8 atoms, 432 k-points, spin-polarised): from 16 s (bands at 24 k-points) to 20 s (bands at 145 k-points) on 4 vCPUs (AMD EPYC), summing to 52 s.", "PBEsol+U DFPT Γ-point phonons, permittivity and Born charges with their ground state (8 atoms, 100 k-points, further k-points of its own for the field's response, spin-polarised): 20 s on 16 vCPUs (Intel Xeon).", "Together these used 51 vCPU-minutes."]}}